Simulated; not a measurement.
{"formula": "C3H2AgN3O2", "space_group": "P2_1/c", "property": "band gap", "method": {"name": "HSE06, without phonons or spin–orbit coupling, but for the values that name the coupling", "program": "dft", "known_error": "In our tests on 80 compounds of Cu or Ag, HSE06 missed the measured gap by 0.35 eV on average, and was usually too narrow."}, "notes": ["HSE06's band edges were sought on its k-mesh, at points where the ground state's bands lie at or near their edges, and where its own levels pointed to a narrower gap. So a place that symmetry doesn't fix is usually taken from those bands, and is only rough.", "Coordinates of k are in the reciprocal axes of the conventional cell."], "structure": {"cell": {"a": 11.716, "b": 6.767, "c": 6.141, "beta": 95.77}, "sites": [["Ag", "4e", 0.0307, 0.2347, 0.401], ["C", "4e", 0.2172, 0.5677, 0.6811], ["C", "4e", 0.2402, 0.7172, 0.1876], ["C", "4e", 0.3521, 0.6375, 0.2141], ["O", "4e", 0.1155, 0.5085, 0.6539], ["O", "4e", 0.1661, 0.0889, 0.6735], ["N", "4e", 0.1497, 0.5997, 0.1676], ["N", "4e", 0.3054, 0.0557, 0.2049], ["N", "4e", 0.4423, 0.5659, 0.2356], ["H", "4e", 0.2875, 0.203, 0.1998], ["H", "4e", 0.3892, 0.0135, 0.2257]], "relaxed_in": "r²SCAN+rVV10", "starting_structure": "a measured one from the Crystallography Open Database"}, "values": {"band_gap_eV": 2.73, "gap_type": "indirect, but nearly direct", "valence_top_at": "near k = (0.25, 0, −0.23)", "conduction_bottom_at": "Γ", "least_direct_gap_eV": 2.75, "least_direct_gap_at": "Γ", "band_gap_with_spin_orbit_eV": 2.72}, "ground_state": {"method": "r²SCAN+rVV10", "program": "dft", "energy_above_hull_meV_per_atom": 408, "band_gap_eV": 1.52, "magnetic_order": "none"}, "notes_on_the_results": {"notes": ["At their nearest, the two edges' k-points lie 0.26 Å⁻¹ apart.", "The gap with spin–orbit coupling is HSE06's, less the 0.01 eV that the coupling takes from the gap in r²SCAN on this structure."]}, "run_times": {"this_property": ["HSE06 single point with band energies (44 atoms, 24 k-points, bands at 5 k-points): 30 s on 32 vCPUs (AMD EPYC).", "r²SCAN single point, 2 runs (44 atoms): 10 s (24 k-points) and 15 s (90 k-points) on 16 vCPUs (AMD EPYC).", "r²SCAN single point with band energies, 3 runs (44 atoms, 24 k-points): from 9 s (bands at 16 k-points) to 24 s (bands at 75 k-points) on 16 vCPUs (AMD EPYC), summing to 43 s.", "r²SCAN+SOC single point with band energies (44 atoms, 24 k-points, with a search for the band edges over many further k-points): 22 s on 16 vCPUs (AMD EPYC).", "Together these used 40 vCPU-minutes.", "Of these, the runs added for a study of the band edges with spin–orbit coupling (methods run: r²SCAN, r²SCAN+SOC) used 24 vCPU-minutes.", "A calculation may also rest on runs that weren't added for it."]}}